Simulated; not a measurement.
{"formula": "YbS", "space_group": "Fm-3m", "property": "optical response and colour of a metal", "method": {"name": "r²SCAN", "program": "dft", "known_error": "In our tests on 21 metals, its reflectance near 633 nm missed the measured one by 4 percentage points in the median, but by 19 to 28 in copper, TiN and AuAl₂, and in an earlier test by 38 in VN."}, "notes": ["The spectrum is that of independent particles, without local fields or spin–orbit coupling. The free electrons' damping isn't calculated, but taken as 0.1 eV. The transitions between bands are smeared by 0.1 eV, and their lifetimes, which would smooth peaks and dips, are left out.", "A reflectance is a flat surface's at normal incidence, and the colour is that of its mirror reflection in daylight. They and ε are means over polarisations. The film is free-standing and has that mean ε, and the sunlight is AM1.5G. The sphere is far smaller than the wavelength, and a value for a range is a mean over photon energy. The dip is the lowest clear local minimum from 390 to 750 nm, and its place is only rough.", "Correlation, which makes the electrons of a narrow f band heavier, is left out, so the real plasma energies are probably lower. r²SCAN misplaces the f levels of Yb, so the transitions from or to them are unreliable.", "The lowest plasmon is taken as the first energy at which ε₁ rises through zero with an ε₂ under 2, or under 5 if that zero is sharp. The strongest peak of energy loss can lie far higher. Over 8 eV ε₁ often grazes zero, so the plasmon can be many eV wide, and another zero could have counted. Its energy hasn't been tested against measurement.", "The remaining notes are on the crystal's structure and ground state.", "r²SCAN binds trivalent Yb too weakly, by about 0.6 eV for each Yb atom beyond its usual error, and divalent YbCl₂ by 0.4, in our tests against measurement."], "caution": "Some of these results are doubtful; see the notes after them.", "structure": {"cell": {"a": 5.558}, "sites": [["Yb", "4a", 0, 0, 0], ["S", "4b", 0.5, 0.5, 0.5]], "relaxed_in": "r²SCAN", "starting_structure": "a measured one from the Crystallography Open Database"}, "values": {"unscreened_plasma_energy_of_free_electrons_eV": 1.25, "lowest_plasmon_eV": 13.15, "interband_onset_eV": null, "reflectance_percent": {"450 nm": 14, "550 nm": 17, "633 nm": 23, "650 nm": 24}, "permittivity_at_633_nm": {"ε1": 1.9, "ε2": 4.5}, "dip_in_reflectance": {"wavelength_nm": 470, "reflectance_percent": 14}, "interband_ε2": {"0.5 eV": 25, "0.75 eV": 21, "1 eV": 12, "1.25 eV": 8.3, "1.5 eV": 6.3, "2 eV": 4.3, "3 eV": 2.3, "5 eV": 4.4}, "colour_CIELAB": {"L*": 49, "a*": 7, "b*": 8, "C*": 10}, "sunlight_absorbed_by_an_opaque_piece_percent": 70, "daylight_through_a_10_nm_film_percent": 70, "absorption_of_a_small_sphere_in_water_um2_per_um3": {"400 to 700 nm": 15, "700 to 1350 nm": 14}, "mean_interband_ε2_from_800_to_2500_nm": 14}, "measured": ["The measured band gap is about 1.3 eV, from the filled 4f states to the conduction band, at an unstated temperature, taken here to be of the form with space group Fm-3m (quoted by Matsunami et al., arXiv:0907.4545, 2009).", "A measured gap includes the effects of vibrations and of spin–orbit coupling, which usually narrow it, and an optical one is lower again by the exciton's binding. Where the gap is indirect, a value that isn't said to be direct or indirect may be the lowest direct gap."], "ground_state": {"method": "r²SCAN", "program": "dft", "energy_above_hull_meV_per_atom": 0, "magnetic_order": "none"}, "notes_on_the_results": {"notes": ["A gap has been measured in this crystal, though the bands that are used here have none. So it may really be no metal, and the results hold only for the calculated state.", "The mean ε₁ first rises through zero at 0.17 eV, but with an ε₂ of 64 that is too damped to count as a plasmon. The lowest zero that is sharp, or has little loss, is the plasmon at 13.15 eV.", "The mean ε₂ of the transitions between bands is already over 1 at 0.3 eV, the lowest energy that is looked at, so no onset is given. A clear window, in which it stays under 1 just above the plasmon, is looked for only where the plasmon lies under 5 eV.", "Between 0.5 and 5 eV, a small sphere of it in water absorbs with its most prominent peak at 2.04 eV, where its cross-section for each volume is 19 μm² per μm³ and ε is 2.0 + 4.1i. By 5 eV that cross-section has risen further, to 24. The sphere's plasmon needs ε₁ near −3.5 and a small ε₂.", "The remaining notes are on the crystal's structure and ground state.", "Its volume ends 6% smaller than in the measured structure from which it began, which is beyond the usual error.", "r²SCAN puts ytterbium's filled 4f states too high, which often closes a gap. In that functional the crystal's electrons nearly fill whole bands, so the real one may well be a semiconductor.", "Spin–orbit coupling takes the ground state's density of states at the Fermi level from 0.51 to 1.00 per eV per atom. So large a change may come from a sharp peak, and is then unreliable."]}, "run_times": {"this_property": ["r²SCAN single point with independent-particle optics (2 atoms, 11×11×11 k-mesh, 19 empty bands): 17 s on 4 vCPUs (AMD EPYC)."]}}